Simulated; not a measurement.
{"formula": "Ni8Si2P", "space_group": "Immm", "property": "electric field gradients and quadrupole couplings", "method": {"name": "r²SCAN", "program": "our DFT code", "known_error": "In our tests on 74 crystals, 83 quadrupole couplings of various elements lay typically 10% from the measured ones, and within 25% four times in five, though small ones can be far off."}, "notes": ["The gradients are for atoms at rest. Vzz is the tensor's principal value of largest size. A coupling is the size of eQVzz/h, for the isotope's tabulated quadrupole moment Q (Stone, IAEA, INDC(NDS)-0833, 2021). A site's number counts its element's sites in the structure's order."], "caution": "Some of these results are doubtful; see the notes after them.", "structure": {"cell": {"a": 3.627, "b": 6.343, "c": 10.289}, "sites": [["Ni", "4g", 0, 0.3112, 0], ["Ni", "4i", 0, 0, 0.137], ["Ni", "8l", 0, 0.2264, 0.3394], ["Si", "4j", 0.5, 0, 0.3111], ["P", "2b", 0, 0.5, 0.5]], "relaxed_in": "r²SCAN", "starting_structure": "a calculated one from the Alexandria database"}, "values": {"sites": {"Ni1": {"Vzz_1e21_V_per_m2": -2.07, "asymmetry": 0.22, "Vzz_axis": "along c", "isotope": "61Ni", "quadrupole_coupling_size_MHz": 8.11, "highest_NQR_line_MHz": 4.09}, "Ni2": {"Vzz_1e21_V_per_m2": -4.61, "asymmetry": 0.62, "Vzz_axis": "along b", "isotope": "61Ni", "quadrupole_coupling_size_MHz": 18.1, "highest_NQR_line_MHz": 9.59}, "Ni3": {"Vzz_1e21_V_per_m2": 2.5, "asymmetry": 0.81, "Vzz_axis": "at 23° to its shortest bond (to Si)", "isotope": "61Ni", "quadrupole_coupling_size_MHz": 9.8, "highest_NQR_line_MHz": 5.41}, "Si": {"Vzz_1e21_V_per_m2": -0.33, "asymmetry": 0.33}, "P": {"Vzz_1e21_V_per_m2": 2.12, "asymmetry": 0.2}}}, "ground_state": {"method": "r²SCAN", "program": "our DFT code", "energy_above_hull_meV_per_atom": 91, "magnetic_order": "none"}, "notes_on_the_results": {"notes": ["By Löwdin's projections, Ni1's d orbitals hold 8.93 electrons, and dxy + dx²−y² − (dxz + dyz)/2 − dz² is +0.03, with z along the axis of Vzz; Ni2's d orbitals hold 8.91 electrons, and dxy + dx²−y² − (dxz + dyz)/2 − dz² is −0.12, with z along the axis of Vzz; Ni3's d orbitals hold 8.91 electrons, and dxy + dx²−y² − (dxz + dyz)/2 − dz² is +0.01, with z along the axis of Vzz. These counts move charge from anions to cations, so they compare only between sites with like neighbours, and to about 0.03 electron. A positive imbalance makes Vzz more positive, but uneven p orbitals, which aren't counted, often outweigh it.", "The gradient at Ni1, Ni2 and Ni3 is less sure than the known error says. In our repeats of gradients over 0.3 × 10²¹ V/m² that passed our other checks, our DFT code's and VASP's sizes differed by over a quarter at 17 of 48 sites of Ni and 12 of 44 of Ir, against 4% of all others.", "At Si and P, a coarser mesh of k-points may change the gradient by up to a quarter, or by 0.04 × 10²¹ V/m² where it is small.", "Where the asymmetry is near 1, Vzz's sign and axis say little.", "The remaining notes are on the crystal's structure and ground state.", "Another structure of this formula, one from Alexandria in space group C2/m, lies 50 meV per atom below the crystal."]}, "run_times": {"this_property": ["Our DFT code, r²SCAN single point with electric field gradients (11 atoms, 1,600 k-points): 20 s on 16 vCPUs (Intel Xeon).", "Our DFT code, r²SCAN single point with electric field gradients (11 atoms, 768 k-points): 64 s on 4 vCPUs (Intel Xeon).", "Our DFT code, r²SCAN single point (11 atoms, 768 k-points): 83 s on 4 vCPUs (Intel Xeon).", "Together these used 15 vCPU-minutes."]}}